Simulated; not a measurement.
{"formula": "BaZn3(CO3)4", "space_group": "R32", "property": "Bader charges", "method": {"name": "r²SCAN, with Bader's analysis of the density", "program": "our DFT code", "known_error": "In our tests on over 100 crystals, our DFT code's and VASP's mean charges of an element differed by 0.01 e in the median, and by about 0.3 e at most, in perchlorates, where our DFT code's match a calculation with all the electrons."}, "notes": ["A Bader charge is not an oxidation state: in a salt it's usually smaller, and in an alloy it also counts how the atoms share the space.", "Our own script averages the atoms' charges, and gives any maximum of the density on a bond between two like atoms of a non-metal or metalloid to those atoms.", "The remaining notes are on the crystal's structure and ground state.", "The gap in r²SCAN is typically 20 to 30% too narrow, by our tests."], "structure": {"cell": {"a": 9.662, "c": 8.147}, "sites": [["Ba", "3a", 0, 0, 0], ["Zn", "9d", 0.5454, 0, 0], ["C", "3b", 0, 0, 0.5], ["C", "9e", 0.4519, 0, 0.5], ["O", "9e", 0.5874, 0, 0.5], ["O", "9e", 0.8661, 0, 0.5], ["O", "18f", 0.0093, 0.2131, 0.1995]], "relaxed_in": "r²SCAN", "starting_structure": "a calculated one from the Alexandria database"}, "values": {"mean_charges_e": {"Ba": 1.66, "Zn": 1.48, "C": 2.36, "O": -1.29}, "mean_basin_volumes_Å3": {"Ba": 21.6, "Zn": 9.0, "C": 3.1, "O": 13.2}}, "ground_state": {"method": "r²SCAN", "program": "our DFT code", "energy_above_hull_meV_per_atom": 55, "magnetic_order": "none"}, "run_times": {"this_property": ["Our DFT code, r²SCAN single point with Bader charges (20 atoms, 176 k-points): 36 s on 4 vCPUs (AMD EPYC)."]}}